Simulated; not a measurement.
{"formula": "ZrSnSe3S", "space_group": "Pmn2_1", "property": "orbital make-up of the electronic states", "method": {"name": "r²SCAN+rVV10, with Löwdin's projections of the states", "program": "our DFT code", "known_error": "In our tests on 61 crystals, our DFT code and VASP agreed within 0.05 eV on a centre and 1 point on a share nine times in ten, but another choice of orbitals often changes a share by 10 to 60% of itself, and typically moves a centre by 0.1 eV, or by 0.3 for an early metal's d and 0.7 for a metal's p."}, "notes": ["Our DFT code projects the states on free atoms' orbitals, made orthogonal by Löwdin's method, and our own script averages over energy, so counts and shares are approximate.", "A shell's centre is the mean energy of the middle 80% of its filled states, over all its element's atoms, and its marks are the means around their 10% and 90% points. Its count includes its share of the bonds, so a formally empty shell has one too.", "Energies are from the valence-band top, and states are counted down to −17 eV. A shell may have gaps between its marks, so its centre is a mean and needn't be a level. Weight in a distant band can pull a mark far out, and the centre too.", "The shares of the highest filled and the lowest empty state are means over any states that are degenerate with them. Those within 0.3 eV can differ, since a flatter band nearby can outweigh that state.", "The rest of the states lies in shells that aren't named, such as most elements' outer s, or in no orbital, as between the atoms. Most metals' empty p shells aren't projected on, so their neighbours' counts and shares take in part of that weight.", "These states are calculated without spin–orbit coupling, which would split Se 4p and Sn 5p, and could mix or swap the make-up of the band edges."], "caution": "The crystal's structure or ground state is in some doubt; see the notes after the results.", "values": {"filled_shells": {"Zr 4d": {"electrons_per_atom": 2.5, "centre_eV": null, "lower_mark_eV": null, "upper_mark_eV": -1.2}, "Sn 5s": {"electrons_per_atom": 1.2, "centre_eV": -7.76, "lower_mark_eV": -13.5, "upper_mark_eV": -5.5}, "Sn 5p": {"electrons_per_atom": 2.0, "centre_eV": null, "lower_mark_eV": null, "upper_mark_eV": -2.1}, "Se 4p": {"electrons_per_atom": 4.5, "centre_eV": -2.14, "lower_mark_eV": -4.7, "upper_mark_eV": -0.6}, "S 3p": {"electrons_per_atom": 4.6, "centre_eV": -2.38, "lower_mark_eV": -3.9, "upper_mark_eV": -0.8}}, "shares_within_0.3_eV_of_the_valence_band_top_percent": {"Se 4p": 75, "S 3p": 19, "Zr 4d": 3, "Sn 5p": 1, "the rest": 2}, "shares_within_0.3_eV_of_the_conduction_band_bottom_percent": {"Se 4p": 40, "Sn 5s": 27, "Zr 4d": 25, "S 3p": 3, "Sn 5p": 2, "the rest": 4}, "shares_of_the_highest_filled_state_percent": {"Se 4p": 74, "S 3p": 22, "Zr 4d": 2, "Sn 5p": 1, "the rest": 2}, "shares_of_the_lowest_empty_state_percent": {"Se 4p": 44, "Sn 5s": 28, "Zr 4d": 20, "S 3p": 3, "Sn 5p": 1, "the rest": 4}}, "structure": {"cell": {"a": 3.757, "b": 6.654, "c": 12.349}, "sites": [["Zr", "2a", 0, 0.0731, 0], ["Sn", "2a", 0, 0.4392, 0.4728], ["Se", "2a", 0, 0.4261, 0.1111], ["Se", "2a", 0, 0.7475, 0.8572], ["Se", "2a", 0, 0.7767, 0.3587], ["S", "2a", 0, 0.0866, 0.6029]], "relaxed_in": "r²SCAN+rVV10", "starting_structure": "a calculated one from the Open Quantum Materials Database"}, "ground_state": {"method": "r²SCAN+rVV10", "program": "our DFT code", "energy_above_hull_meV_per_atom": 74, "magnetic_order": "none"}, "notes_on_the_results": {"notes": ["Part of Zr 4d lies far down, among the s bands, which pull its lower mark down to −9.6 eV, and can pull its centre too, which comes out at −3.04 eV, so neither is given as a value.", "Part of Sn 5p lies far down, among the s bands, which pull its lower mark down to −12.8 eV, and can pull its centre too, which comes out at −5.53 eV, so neither is given as a value.", "The remaining notes are on the crystal's structure and ground state.", "In r²SCAN+rVV10, a gap as narrow as this crystal's is often half the real one, or less.", "Spin–orbit coupling takes the ground state's density of states at the Fermi level from 0.00 to 0.04 per eV per atom."]}, "run_times": {"this_property": ["Our DFT code, r²SCAN+rVV10 single point with density of states (12 atoms, 180 k-points, 675-point k-mesh for the density of states): 55 s on 16 vCPUs (AMD EPYC)."]}}